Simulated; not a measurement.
{"formula": "Rb2Ag2ZrSeS3", "space_group": "P1", "property": "effective masses", "method": {"name": "r²SCAN+rVV10 without spin–orbit coupling or phonons, as the bare bands' conductivity masses, averaged over each edge's carriers at 300 K", "program": "The DFT code and BoltzTraP2 26.3.1", "known_error": "In our tests against HSE06 with spin–orbit coupling, r²SCAN's mean masses were 8% off for the electrons of 12 semiconductors and 13% off for the holes of nine, which were mostly too light."}, "notes": ["A carrier's mass is the harmonic mean over directions.", "The distance to the next band is the least at one k-point, among the states within 0.1 eV of the edge.", "Coordinates of k are in the reciprocal axes of the conventional cell.", "The remaining notes are on the crystal's structure and ground state.", "r²SCAN+rVV10 puts Cu's and Ag's filled d levels too high, so such a compound's gap is typically 0.6 to 1.1 eV too narrow, and can close."], "structure": {"cell": {"a": 6.058, "b": 6.074, "c": 7.381, "alpha": 65.92, "beta": 89.3, "gamma": 89.38}, "sites": [["Rb", "1a", 0, 0, 0], ["Rb", "1a", 0.4627, 0.5053, 0.0013], ["Ag", "1a", 0.2332, 0.4906, 0.5097], ["Ag", "1a", 0.7471, 1.0002, 0.5107], ["Zr", "1a", 0.7346, 0.5005, 0.5076], ["Se", "1a", 0.4952, 0.8548, 0.285], ["S", "1a", 0.5081, 0.1665, 0.7199], ["S", "1a", 0.9596, 0.617, 0.7233], ["S", "1a", 0.9651, 0.3786, 0.2937]], "relaxed_in": "r²SCAN+rVV10", "starting_structure": "a calculated one from the Open Quantum Materials Database"}, "values": {"electron_mass_mₑ": 0.43, "electron_masses_by_direction_mₑ": {"at 4° from [01−1]": 0.38, "at 13° from [011]": 0.41, "at 9° from the normal to the bc plane": 0.51}, "electron_density_of_states_mass_mₑ": 0.41, "effective_density_of_conduction_states_at_300_K_per_cm3": 6.7e+18, "conduction_bottom_at": "Γ", "distance_to_the_next_conduction_band_eV": 0.58, "hole_mass_mₑ": 0.94, "hole_masses_by_direction_mₑ": {"at 14° from [110]": 0.59, "at 14° from [1−10]": 0.71, "normal to the ab plane": 12}, "hole_density_of_states_mass_mₑ": 2.4, "effective_density_of_valence_states_at_300_K_per_cm3": 9.6e+19, "valence_top_at": "zone-boundary point k = (0.5, 0.5, 0.5)", "distance_to_the_next_valence_band_eV": 0.14}, "ground_state": {"method": "r²SCAN+rVV10", "program": "dft", "energy_above_hull_meV_per_atom": 39, "magnetic_order": "none"}, "run_times": {"this_property": ["r²SCAN+rVV10 single point with band energies, 5 runs (9 atoms, 36 k-points): from 7 s (bands at 122 k-points) to 25 s (bands at 320 k-points) on 16 vCPUs, summing to 75 s.", "BoltzTraP2, band interpolation and Boltzmann transport (9 atoms, 4 bands, 659 irreducible k-points): 8 s on 4 vCPUs (Intel Xeon).", "Together these used 21 vCPU-minutes."]}}